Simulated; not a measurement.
{"formula": "SrRh4Sn2", "space_group": "P4_2/mnm", "property": "plasma frequency and Fermi velocity", "method": {"name": "r²SCAN", "program": "The DFT code and BoltzTraP2 26.3.1", "known_error": "In our tests on 28 metals, its plasma frequencies missed the measured ones by 13% in the median and were mostly too high, most of all in the magnets Fe and FeSn, at 1.7 and 2.6 times the measured."}, "notes": ["BoltzTraP2 interpolated the bands from 1296 irreducible k-points. The sums over the Fermi surface are at 300 K, without spin–orbit coupling. The plasma frequency is Drude's, unscreened. All electrons are taken to have one mean free path λ, which isn't calculated. Correlations that make electrons heavier are left out."], "structure": {"cell": {"a": 8.138, "c": 4.043}, "sites": [["Sr", "2a", 0, 0, 0], ["Rh", "8i", 0.1436, 0.576, 0], ["Sn", "4f", 0.2735, 0.2735, 0]], "relaxed_in": "r²SCAN", "starting_structure": "a calculated one from the Alexandria database"}, "values": {"plasma_frequency_eV": 3.24, "rms_fermi_velocity_1e5_m_per_s": 4.27, "resistivity_times_mean_free_path_1e-16_ohm_m2": 21.2, "lowest_plasma_frequency_eV": 2.92, "highest_plasma_frequency_eV": 3.81, "resistivity_times_mean_free_path_along_best_axis_1e-16_ohm_m2": 16.0, "resistivity_times_mean_free_path_along_worst_axis_1e-16_ohm_m2": 25.3}, "ground_state": {"method": "r²SCAN", "program": "dft", "energy_above_hull_meV_per_atom": 53, "magnetic_order": "none"}, "notes_on_the_results": {"notes": ["The plasma frequency is 2.92 eV in the ab plane and 3.81 along c, with a root mean square of 3.24. On their own k-mesh, these sums have 0.42 states per eV and atom at the Fermi level.", "The resistivity times λ is 25.3 × 10⁻¹⁶ Ω m² in the ab plane and 16.0 along c, with a harmonic mean of 21.2."]}, "run_times": {"this_property": ["r²SCAN single point with band energies, 10 runs (14 atoms, 160 k-points): from 9 s (bands at 42 k-points) to 58 s (bands at 648 k-points) on 16 vCPUs, summing to 5.3 min.", "BoltzTraP2, band interpolation and Boltzmann transport, 5 runs (14 atoms, 10 bands): from 5 s (42 irreducible k-points) to 15 s (1,296 irreducible k-points) on 4 vCPUs (Intel Xeon), summing to 36 s.", "Together these used 87 vCPU-minutes."]}}